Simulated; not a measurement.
{"formula": "Rh3Sn2Sb2", "space_group": "P2_1/c", "property": "electric field gradients and quadrupole couplings", "method": {"name": "r²SCAN", "program": "dft", "known_error": "In our tests on 74 crystals, 83 quadrupole couplings of various elements lay typically 10% from the measured ones, and within 25% four times in five, though small ones can be far off."}, "notes": ["The gradients are for atoms at rest. Vzz is the tensor's principal value of largest size. A coupling is the size of eQVzz/h, for the isotope's tabulated quadrupole moment Q (Stone, IAEA, INDC(NDS)-0833, 2021). A site's number counts its element's sites in the structure's order.", "Spin–orbit coupling is left out, which can move the gradients at and beside Sn and Sb. In our tests it moved some heavy elements' by next to nothing, and Bi's in Bi₂Se₃ by over half."], "caution": "Some of these results are doubtful; see the notes after them.", "structure": {"cell": {"a": 6.87, "b": 6.867, "c": 6.779, "beta": 113.61}, "sites": [["Rh", "2a", 0, 0, 0], ["Rh", "4e", 0.283, 0.0023, 0.787], ["Sn", "4e", 0.1232, 0.1567, 0.3908], ["Sb", "4e", 0.3674, 0.6709, 0.6611]], "relaxed_in": "r²SCAN", "starting_structure": "a calculated one from the Alexandria database"}, "values": {"sites": {"Rh1": {"Vzz_1e21_V_per_m2": -4.5, "asymmetry": 0.83}, "Rh2": {"Vzz_1e21_V_per_m2": -4.14, "asymmetry": 0.33}, "Sn": {"Vzz_1e21_V_per_m2": 18.0, "asymmetry": 0.46}, "Sb": {"Vzz_1e21_V_per_m2": 28.0, "asymmetry": 0.3, "Vzz_axis": "at 82° to its shortest bond (to Rh)", "isotope": "121Sb", "quadrupole_coupling_size_MHz": 368, "highest_NQR_line_MHz": 108}}}, "ground_state": {"method": "r²SCAN", "program": "dft", "energy_above_hull_meV_per_atom": 80, "magnetic_order": "none"}, "notes_on_the_results": {"notes": ["By Löwdin's projections, Sb's p orbital along the axis of Vzz holds 0.94 electrons, and the two across it 1.11 each on average. These counts move charge from anions to cations, so they compare only between sites with like neighbours, and to about 0.03 electron. In our tests an imbalance of under 0.2 electron followed the gradient poorly.", "At Rh1, Rh2 and Sn, a coarser mesh of k-points may change the gradient by up to a quarter, or by 0.04 × 10²¹ V/m² where it is small.", "Where the asymmetry is near 1, Vzz's sign and axis say little."]}, "run_times": {"this_property": ["r²SCAN single point with electric field gradients, 2 runs (14 atoms): 28 s (300 k-points) and 67 s (650 k-points) on 16 vCPUs (Intel Xeon).", "r²SCAN single point (14 atoms, 300 k-points): 46 s on 16 vCPUs (Intel Xeon).", "Together these used 38 vCPU-minutes."]}}